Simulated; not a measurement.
{"property": "XPS core-level shifts at a defect", "host": "crystalline InGaZnO₄, with Ga and Zn ordered in rows", "formula": "InGaZnO4", "space_group": "P2/m", "defect": "Zn on a site of Ga next to an interstitial H", "symbol": "Zn_Ga–H_i(0)", "charge": 0, "series": ["Core-level shifts of the host's atoms around an interstitial guest next to Zn on a site of Ga in crystalline InGaZnO₄, with Ga and Zn ordered in rows"], "method": "Every value is calculated by DFT, and not measured, in the plane-wave PAW program VASP 6.6.1. The cell has 168 sites, on a lattice from r²SCAN in our DFT code, with one mean-value k-point, a cutoff of 410 eV, a finer grid for the density than usual and the PAW files Ga_d_GW, H, In_d, O and Zn. The start is the lowest state of this charge in an earlier search of many sites, shapes and spins, in r²SCAN and HSE06. Its relaxation is in the meta-GGA r²SCAN, as a closed shell. That state's bonds, charges and core levels are used to choose at most three atoms, within 5.5 Å of the defect. On that structure, r²SCAN, the screened hybrid HSE06 and the GGA PBEsol give each one's binding energy as the difference of two total energies (ΔSCF), without and with a whole core hole. Its electron leaves the cell, the valence electrons relax, and the atoms and the other core electrons are held. The hole has no spin, and there is no spin–orbit coupling. Such an energy holds a constant of the PAW file, so only its shift is given, from a reference in the same supercell. Our own code aligns each cell with the perfect one by its far atoms' core levels, and takes out the potential of a charged defect's images, as Kumagai and Oba's point charges (Phys. Rev. B 89, 195205) in the crystal's calculated static permittivity. Bader charges are from critic2, with the smooth valence density summed in the whole density's basins, so they can differ from all-electron ones. The warm-ups start from neutral atoms' density, which in a charged cell draws a harmless warning from VASP's mixer (BRMIX).", "definitions": "A positive shift is to a higher binding energy. It's that between two peaks of one sample, with one Fermi level, in the limit of few defects. A defect that moves the Fermi level also moves all the peaks together, which isn't counted. A charged defect's own potential is counted, with no screening by free carriers or by a nearby defect of the other sign. The initial-state part is from the Kohn–Sham core level in the ground state, and the screening part is the rest, which is negative where the electrons screen the hole better than at the reference. The final state is the one that an SCF with a closed shell reached, and there are no satellites, widths or intensities. Few atoms lie beside a dilute defect, so a shift doesn't show that its peak could be seen. A small v is a vacancy.", "lab_check": "This method missed its lab check, whose mark was a mean miss of 25%. On 36 shifts of a host's atom with one or two known bonds changed, r²SCAN's mean miss was 0.63 eV, or 56% of the measured shifts' mean size (59% in HSE06 and 52% in PBEsol). Of the 34 that were measured at 0.3 eV or more, it gave 33 the right sign and 1 almost no shift, but it gave the smaller shift of Si–H in silicon the wrong sign. All are lines of O, C, Si, Ge or As, so no metal's line was checked, and none was measured at a lone defect in a bulk crystal. They are of the same bond at a surface, at an interface or in a film, where its strain, screening and charge differ. Our shift was too large in 13 of the 14 where our defect was charged (mostly O–H), and too small in 15 of the 22 where it was neutral. On 6 shifts between two forms of a guest, mostly in heavily doped or implanted samples, r²SCAN's mean miss was 2.55 eV (89%), with every sign right. Most of that miss is from two shifts in SiO₂ between forms of opposite charge, which it made about 2.5 times too large.", "known_error": "In our tests in r²SCAN, a cell about twice as large moved 35 shifts at 16 charged defects by a mean 0.02 eV (1.5% of their mean size) and at most 0.08, and 12 shifts at 6 neutral ones by a mean 0.04 eV (6%) and at most 0.15, at a deep defect in silicon. A cutoff of 600 eV with harder PAW files for the light elements moved 20 shifts by a mean 0.01 eV (0.7%). Like atoms' core levels in the perfect cells differ by up to 0.04 eV, and mostly by under 0.01, so a shift of under 0.1 eV means little. Searching 61 defects again, with three times the random moves, found a lower state at 7 of their 183 stable charges (4%).", "notes": ["H has no core level."], "lines": [{"line": "Zn 2p", "atom": "Zn2", "which": "part of the defect itself, on no site of Zn's own or sharing one", "neighbours_in_r²SCAN": "5 O at 1.94 to 2.17 Å", "Bader_charge_in_r²SCAN_e": 1.33, "against": "the line of Zn in the perfect crystal", "shift_eV": {"r²SCAN": 0.08, "HSE06": 0.08, "PBEsol": 0.06}, "agreement_between_methods": "The three methods agree that it's within 0.1 eV of zero. They span 0.02 eV.", "parts_in_r²SCAN_eV": {"initial_state": 0.07, "screening": 0.01}, "alignment_and_images_included_in_r²SCAN_eV": -0.03, "reference_sites_in_r²SCAN": [{"neighbours": "5 O at 1.97 to 2.34 Å", "Bader_charge_e": 1.33}]}, {"line": "O 1s", "atom": "O3", "which": "an O that is bonded to H, and is on or near a site of its own, 1.0 Å from the nearest part of the defect", "neighbours_in_r²SCAN": "1 H at 0.97 Å and 3 Zn at 2.00 to 2.10 Å", "Bader_charge_in_r²SCAN_e": -1.31, "against": "the line of O on the same kind of site in the perfect crystal", "shift_eV": {"r²SCAN": 1.36, "HSE06": 1.37, "PBEsol": 1.19}, "shift_from_the_mean_line_of_all_its_sites_eV": {"r²SCAN": 1.43, "HSE06": 1.43, "PBEsol": 1.28}, "agreement_between_methods": "The three methods agree on the sign. They span 0.18 eV, or 14% of their mean size.", "parts_in_r²SCAN_eV": {"initial_state": 0.76, "screening": 0.6}, "alignment_and_images_included_in_r²SCAN_eV": -0.03, "reference_sites_in_r²SCAN": [{"is_this_atom's": true, "share": 0.25, "neighbours": "2 Ga at 1.88 to 2.15 Å and 2 Zn at 1.97 to 1.98 Å", "Bader_charge_e": -1.3, "shift_from_the_mean_eV": 0.07}, {"share": 0.25, "neighbours": "2 Ga at 1.89 to 1.90 Å and 2 Zn at 1.99 to 2.34 Å", "Bader_charge_e": -1.3, "shift_from_the_mean_eV": 0.27}, {"share": 0.25, "neighbours": "1 Zn at 1.98 Å and 3 In at 2.15 to 2.17 Å", "Bader_charge_e": -1.28, "shift_from_the_mean_eV": -0.24}, {"share": 0.25, "neighbours": "1 Ga at 1.94 Å and 3 In at 2.21 to 2.23 Å", "Bader_charge_e": -1.3, "shift_from_the_mean_eV": -0.1}]}, {"line": "O 1s", "atom": "O5", "which": "of the O at and around the defect, the one with the largest negative initial-state shift, which is on or near a site of its own, 1.9 Å from the nearest part of the defect", "neighbours_in_r²SCAN": "1 Ga at 1.86 Å and 3 Zn at 1.94 to 2.23 Å", "Bader_charge_in_r²SCAN_e": -1.29, "against": "the line of O on the same kind of site in the perfect crystal", "shift_eV": {"r²SCAN": -0.36, "HSE06": -0.39, "PBEsol": -0.32}, "shift_from_the_mean_line_of_all_its_sites_eV": {"r²SCAN": -0.1, "HSE06": -0.12, "PBEsol": -0.06}, "agreement_between_methods": "The three methods agree on the sign. They span 0.07 eV, or 20% of their mean size.", "parts_in_r²SCAN_eV": {"initial_state": -0.35, "screening": -0.01}, "alignment_and_images_included_in_r²SCAN_eV": -0.03, "reference_sites_in_r²SCAN": [{"share": 0.25, "neighbours": "2 Ga at 1.88 to 2.15 Å and 2 Zn at 1.97 to 1.98 Å", "Bader_charge_e": -1.3, "shift_from_the_mean_eV": 0.07}, {"is_this_atom's": true, "share": 0.25, "neighbours": "2 Ga at 1.89 to 1.90 Å and 2 Zn at 1.99 to 2.34 Å", "Bader_charge_e": -1.3, "shift_from_the_mean_eV": 0.27}, {"share": 0.25, "neighbours": "1 Zn at 1.98 Å and 3 In at 2.15 to 2.17 Å", "Bader_charge_e": -1.28, "shift_from_the_mean_eV": -0.24}, {"share": 0.25, "neighbours": "1 Ga at 1.94 Å and 3 In at 2.21 to 2.23 Å", "Bader_charge_e": -1.3, "shift_from_the_mean_eV": -0.1}]}], "structure_in_r²SCAN": {"shape": "One H lies between the sites, with 1 O at 0.97 Å. One Zn lies on a 5-fold site of Ga, with 5 O at 1.94 to 2.17 Å and 1 H at 2.09 Å. Those two atoms are 2.09 Å apart.", "largest_force_eV_per_Å": 0.04, "triplet_above_the_closed_shell_at_this_structure_and_k_point_eV": 2.57, "nearest_and_most_shifted_atoms": {"columns": "atom, x, y and z (Å from the defect's middle), Bader charge (e), and initial-state shift (eV; In 3d, O 1s and Zn 2p) from its own site in the perfect crystal, or for one of the defect's own atoms from its reference", "rows": ["H1 0.792 0.463 0.506 +0.62 –", "Zn2 -0.792 -0.462 -0.505 +1.33 +0.07", "O3 1.022 0.585 -0.434 -1.31 +0.76", "O4 -0.576 -0.335 1.571 -1.30 -0.25", "O5 -0.601 -2.381 -0.731 -1.29 -0.35", "O6 -2.359 0.664 -0.732 -1.29 -0.35", "O7 -0.542 -0.314 -2.654 -1.30 -0.07", "Zn8 1.046 2.587 -0.346 +1.33 +0.14", "Zn9 2.766 -0.393 -0.345 +1.33 +0.14", "In10 1.056 0.605 2.820 +1.91 +0.09", "O11 1.073 2.492 1.657 -1.28 -0.05", "O12 2.705 -0.327 1.661 -1.28 -0.04", "Zn13 -0.643 -2.286 -2.958 +1.34 -0.13", "Zn14 -2.304 0.579 -2.954 +1.34 -0.12", "Zn15 -2.310 -3.247 -0.371 +1.32 -0.13", "Zn16 -3.968 -0.374 -0.370 +1.32 -0.14", "O17 0.979 2.399 -2.644 -1.30 +0.28", "O18 2.567 -0.355 -2.651 -1.30 +0.28", "O19 -2.382 -3.266 -2.774 -1.31 -0.17", "O20 1.034 0.599 -4.962 -1.31 +0.19"]}, "primitive_cell_Å": ["6.6346 0.0248 0.0275", "-1.6479 2.8543 0.0000", "1.6985 0.9806 8.6074"], "supercell_matrix": [[-2, -3, 1], [0, 3, -1], [-1, -3, -1]], "nearest_image_Å": 13.2}, "run_times": ["r²SCAN relaxation in VASP, with core levels and a triplet's single point (169 atoms): 1,863 s on 16 vCPUs (Intel Xeon).", "r²SCAN relaxation of the perfect cell in VASP, with core levels (168 atoms): 1,183 s on 16 vCPUs (AMD EPYC).", "r²SCAN single point in VASP, and its Bader charges in critic2, 2 runs (168 to 169 atoms): 760 to 2,217 s each on 16 vCPUs (AMD EPYC).", "r²SCAN single points without a core hole and with each, in VASP, from a semilocal warm-up, 3 runs (168 to 169 atoms): 1,094 to 4,045 s each on 16 vCPUs (AMD EPYC).", "HSE06 single point without a core hole, in VASP, from a semilocal warm-up, 2 runs (168 to 169 atoms): 3,777 to 3,785 s each on 16 vCPUs (AMD EPYC).", "HSE06 single point with a core hole, in VASP, from a semilocal warm-up, 8 runs (168 to 169 atoms): 2,747 to 4,610 s each on 16 vCPUs (AMD EPYC, Intel Xeon).", "PBEsol single points without a core hole and with each, in VASP, from a semilocal warm-up, 3 runs (168 to 169 atoms): 739 to 3,202 s each on 16 vCPUs (AMD EPYC, Intel Xeon).", "PBEsol single point without a core hole, in VASP, from a semilocal warm-up (168 atoms): 293 s on 16 vCPUs (AMD EPYC)."]}